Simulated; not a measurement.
{"formula": "K4NdDy3Te8", "space_group": "R-3m", "property": "refractive index and optical absorption", "method": {"name": "r²SCAN+rVV10 by independent particles, moved to HSE06's gap, without excitons, local fields, phonons or spin–orbit coupling", "program": "our DFT code", "known_error": "We have no test with 4f electrons held in the core, and in our tests on 54 other crystals with direct gaps over 1.2 eV, it missed the refractive index measured below the gap by 3% on average."}, "notes": ["If p, d or f levels of Te form a band edge, spin–orbit coupling mixes them, which can brighten a weak or forbidden transition, though not one that parity forbids, and can shrink the spread between polarisations. The 4f electrons of Nd and Dy are held in the core, so every transition from or to them is missing, and the real crystal can absorb light below these onsets.", "The onsets share the error of HSE06's gap. In our tests on six semiconductors with 4f electrons in the core, HSE06's gap was narrower than the measured one, mostly an edge of absorption, by 0.35 eV on average and by up to 0.6.", "The remaining notes are on the crystal's structure and ground state.", "Nd and Dy are calculated as trivalent, with their 4f electrons held in the core, so those moments and levels are left out. Their PAW files are pslibrary's, regenerated with an added f projector that was set by agreement with VASP.", "The gap in r²SCAN+rVV10 is typically 20 to 30% too narrow, by our tests.", "With spin–orbit coupling a gap in r²SCAN+rVV10 is usually too narrow, so it needn't be nearer the real one than the gap without.", "The ground state's values with spin–orbit coupling are our DFT code's without it, plus the changes that VASP finds in r²SCAN, since our DFT code can't add it with our PAW files that hold 4f electrons in the core."], "caution": "Some of these results are doubtful; see the notes after them.", "structure": {"cell": {"a": 8.97, "c": 24.311}, "sites": [["K", "3a", 0, 0, 0], ["K", "9e", 0.5, 0, 0], ["Nd", "3b", 0, 0, 0.5], ["Dy", "9d", 0.5, 0, 0.5], ["Te", "6c", 0, 0, 0.2368], ["Te", "18h", 0.1632, 0.8368, 0.0953]], "relaxed_in": "r²SCAN+rVV10", "starting_structure": "a calculated one from the Alexandria database"}, "values": {"refractive_index_at_long_wavelengths": 2.51, "electronic_permittivity": 6.3, "refractive_index_at_589_nm": 2.83, "refractive_index_at_589_nm_by_polarisation": {"across c": 2.94, "along c": 2.6}, "birefringence_at_long_wavelengths": 0.181, "birefringence_at_589_nm": 0.337, "abbe_number": null, "onset_of_direct_absorption_at_1_per_μm_eV": 2.75, "onset_above_band_gap_eV": 0.87, "onset_of_direct_absorption_at_10_per_μm_eV": 2.86, "direct_absorption_at_589_nm_per_μm": 0.079, "efficiency_of_an_ideal_solar_cell_0.5_μm_thick_by_direct_absorption_percent": 7.7}, "ground_state": {"method": "r²SCAN+rVV10", "program": "our DFT code", "energy_above_hull_meV_per_atom": 2, "magnetic_order_without_4f_moments": "none"}, "notes_on_the_results": {"notes": ["Every transition is moved up by 0.36 eV, which makes the least direct gap 1.88 eV, as in HSE06. That is also its band gap. The calculated cell is nearly 4 copies of a smaller one, whose bands it folds together, so the least direct gap here may be an indirect gap of that smaller cell.", "The transition across r²SCAN+rVV10's least direct gap, at Γ in this cell's folded zone, is weak: its Kane energy 2|p|²/m is 0.02 eV, as a mean over polarisations (0.03 across c and 0.00 along c). Several states lie at each end, and the Kane energy is summed over those at one end. The first transition at that point whose mean Kane energy is 1 eV or more lies 0.89 eV higher.", "Direct absorption that is under 1 per μm, but can still matter in a thick piece, begins at the least direct gap of 1.88 eV.", "Some polarisation reaches 1 per μm at 2.74 eV, and at 2.83 eV all of them do, a spread of 0.09 eV. By axis, it is first reached at 2.74 eV across c and 2.83 eV along c.", "Up to 9 eV, the mean ε₂, smoothed by 0.1 eV, has peaks of 12 at 3.1 eV, 9.5 at 5.3 eV and 8.7 at 6.4 eV.", "Light of 589 nm lies above the direct gap, so the index there is the real part of a complex one, which we haven't tested and which can change fast with the wavelength. The mean index rises by 0.4098 from 656 to 486 nm, for an Abbe number of 4.5, which doesn't count, since the crystal absorbs at or near those wavelengths.", "Sunlight (AM1.5G) offers 17.5 mA/cm² above the band gap of 1.88 eV, of which a film 500 nm thick on a mirror, with no reflection at its front, absorbs 5.4. With only the radiative loss of a perfect absorber with that gap, a film's efficiency would be 7.7%.", "Spin–orbit coupling, which is left out, narrows the band gap by an estimated 0.30 eV, and may move the onsets by as much. The absorption at 589 nm could then be much stronger.", "The remaining notes are on the crystal's structure and ground state.", "The ground state's band edges weren't searched for again with spin–orbit coupling, so its gap with that may be too wide."]}, "run_times": {"this_property": ["Our DFT code, HSE06 single point with band energies (16 atoms, 16 k-points, bands at 1 k-point): 2.1 min on 16 vCPUs (Intel Xeon).", "Our DFT code, r²SCAN+rVV10 single point with independent-particle optics (16 atoms, 50 k-points, 220 bands, k·p interpolation between the k-points): 3.3 min on 4 vCPUs (Intel Xeon).", "Our DFT code, r²SCAN+rVV10 single point with independent-particle optics (16 atoms, 50 k-points, 1 k-point for the optics, 53 empty bands): 86 s on 4 vCPUs (Intel Xeon).", "Together these used 53 vCPU-minutes."]}}